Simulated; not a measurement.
{"formula": "Y3Ag2In9", "space_group": "Immm", "property": "electric field gradients and quadrupole couplings", "method": {"name": "r²SCAN", "program": "dft", "known_error": "In our tests on 74 crystals, 83 quadrupole couplings of various elements lay typically 10% from the measured ones, and within 25% four times in five, though small ones can be far off."}, "notes": ["The gradients are for atoms at rest. Vzz is the tensor's principal value of largest size. A coupling is the size of eQVzz/h, for the isotope's tabulated quadrupole moment Q (Stone, IAEA, INDC(NDS)-0833, 2021). A site's number counts its element's sites in the structure's order.", "Spin–orbit coupling is left out, which can move the gradients at and beside In. In our tests it moved some heavy elements' by next to nothing, and Bi's in Bi₂Se₃ by over half."], "caution": "Some of these results are doubtful; see the notes after them.", "structure": {"cell": {"a": 4.526, "b": 11.341, "c": 13.158}, "sites": [["Y", "2a", 0, 0, 0], ["Y", "4i", 0, 0, 0.3131], ["Ag", "4h", 0, 0.1918, 0.5], ["In", "2d", 0.5, 0, 0.5], ["In", "8l", 0, 0.2859, 0.1382], ["In", "8l", 0, 0.3755, 0.3493]], "relaxed_in": "r²SCAN", "starting_structure": "a guess, made by putting other elements into a known structure and scaling its cell"}, "values": {"sites": {"Y1": {"Vzz_1e21_V_per_m2": 5.19, "asymmetry": 0.21}, "Y2": {"Vzz_1e21_V_per_m2": -2.68, "asymmetry": 0.76}, "Ag": {"Vzz_1e21_V_per_m2": -1.24, "asymmetry": 0.26}, "In1": {"Vzz_1e21_V_per_m2": 9.21, "asymmetry": 0.65, "Vzz_axis": "along b", "isotope": "115In", "quadrupole_coupling_size_MHz": 172, "highest_NQR_line_MHz": 27.7}, "In2": {"Vzz_1e21_V_per_m2": 7.95, "asymmetry": 0.07, "Vzz_axis": "at 53° to its shortest bond (to Ag)", "isotope": "115In", "quadrupole_coupling_size_MHz": 148, "highest_NQR_line_MHz": 24.7}, "In3": {"Vzz_1e21_V_per_m2": 4.74, "asymmetry": 0.52, "Vzz_axis": "towards a neighbouring In", "isotope": "115In", "quadrupole_coupling_size_MHz": 88.5, "highest_NQR_line_MHz": 14.4}}}, "ground_state": {"method": "r²SCAN", "program": "dft", "energy_above_hull_meV_per_atom": 83, "magnetic_order": "none"}, "notes_on_the_results": {"notes": ["By Löwdin's projections, In1's p orbital along the axis of Vzz holds 0.67 electrons, and the two across it 0.83 each on average; In2's p orbital along the axis of Vzz holds 0.64 electrons, and the two across it 0.78 each on average; In3's p orbital along the axis of Vzz holds 0.72 electrons, and the two across it 0.80 each on average. These counts move charge from anions to cations, so they compare only between sites with like neighbours, and to about 0.03 electron. In our tests an imbalance of under 0.2 electron followed the gradient poorly.", "At Y1, Y2 and Ag, a coarser mesh of k-points may change the gradient by up to a quarter, or by 0.04 × 10²¹ V/m² where it is small."]}, "run_times": {"this_property": ["r²SCAN single point with electric field gradients, 2 runs (14 atoms): 12 s (288 k-points) and 19 s (576 k-points) on 16 vCPUs (AMD EPYC).", "r²SCAN single point (14 atoms, 288 k-points): 19 s on 16 vCPUs (AMD EPYC).", "Together these used 13 vCPU-minutes."]}}